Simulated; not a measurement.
{"formula": "MnNiPdAu", "space_group": "I-4m2", "property": "electric field gradients and quadrupole couplings", "method": {"name": "r²SCAN", "program": "our DFT code", "known_error": "These runs use our DFT code's usual PAW data, as the ground state did."}, "notes": ["The gradients are for atoms at rest. Vzz is the tensor's principal value of largest size. A coupling is the size of eQVzz/h, for the isotope's tabulated quadrupole moment Q (Stone, IAEA, INDC(NDS)-0833, 2021).", "Spin–orbit coupling is left out, which can move the gradients at and beside Au. In our tests it moved some heavy elements' by next to nothing, and Bi's in Bi₂Se₃ by over half.", "The gradients are those of the magnetic state, whose order, uneven filling of the orbitals or slight distortion can give a site a gradient or an asymmetry that the structure's symmetry forbids. Where it makes a site's atoms differ, the largest is given. An NQR line leaves out the hyperfine field of that order, which would split it.", "The remaining notes are on the crystal's structure and ground state.", "r²SCAN can give a metal moments that are too large, or that the real one lacks, and can choose the wrong order."], "caution": "Some of these results are doubtful; see the notes after them.", "values": {"sites": {"Mn": {"Vzz_1e21_V_per_m2": -0.64, "asymmetry": 0.0, "isotope": "55Mn", "quadrupole_coupling_size_MHz": 5.07, "highest_NQR_line_MHz": 1.52}, "Ni": {"Vzz_1e21_V_per_m2": 2.39, "asymmetry": 0.0, "isotope": "61Ni", "quadrupole_coupling_size_MHz": 9.36, "highest_NQR_line_MHz": 4.68}, "Pd": {"Vzz_1e21_V_per_m2": 2.36, "asymmetry": 0.0, "isotope": "105Pd", "quadrupole_coupling_size_MHz": 37.7, "highest_NQR_line_MHz": 11.3}, "Au": {"Vzz_1e21_V_per_m2": 5.24, "asymmetry": 0.0, "Vzz_axis": "along c", "isotope": "197Au", "quadrupole_coupling_size_MHz": 69.4, "highest_NQR_line_MHz": 34.7}}}, "structure": {"cell": {"a": 3.915, "c": 7.501}, "sites": [["Mn", "2a", 0, 0, 0], ["Ni", "2b", 0, 0, 0.5], ["Pd", "2c", 0, 0.5, 0.25], ["Au", "2d", 0, 0.5, 0.75]], "relaxed_in": "r²SCAN", "starting_structure": "a calculated one from the Alexandria database"}, "ground_state": {"method": "r²SCAN", "program": "our DFT code", "energy_above_hull_meV_per_atom": 97, "magnetic_order": "antiferromagnetic"}, "notes_on_the_results": {"notes": ["By Löwdin's projections in our DFT code, Au's d orbitals hold 9.67 electrons, and dxy + dx²−y² − (dxz + dyz)/2 − dz² is +0.01, with z along the axis of Vzz. These counts move charge from anions to cations, so they compare only between sites with like neighbours, and to about 0.03 electron. A positive imbalance makes Vzz more positive, but uneven p orbitals, which aren't counted, often outweigh it.", "The gradient at Pd is what is left of large parts that cancel. In our repeats of gradients over 0.3 × 10²¹ V/m² that passed our other checks, our DFT code's and VASP's sizes differed by over a quarter at 3 of 36 sites of Pd.", "The gradient at Au is less sure than the known error says. Those of linear gold(I) were 11 to 38% too small, and those of square-planar gold(III) up to 1.9 mm/s off, most of all where the measured one is near zero.", "The gradient at Ni is less sure than the known error says. In our repeats of gradients over 0.3 × 10²¹ V/m² that passed our other checks, our DFT code's and VASP's sizes differed by over a quarter at 17 of 48 sites of Ni, against 4% of the sites of most other elements.", "At Mn, Ni and Pd, a coarser mesh of k-points may change the gradient by up to a quarter, or by 0.04 × 10²¹ V/m² where it is small."]}, "run_times": {"this_property": ["Our DFT code, r²SCAN single point with electric field gradients (8 atoms, 3,388 k-points, spin-polarised): 2.3 min on 16 vCPUs (Intel Xeon).", "Our DFT code, r²SCAN single point with electric field gradients on a coarser k-mesh as a check (8 atoms, 1,536 k-points, spin-polarised): 3.1 min on 4 vCPUs (Intel Xeon).", "Our DFT code, r²SCAN single point (8 atoms, 810 k-points, spin-polarised): 1.8 min on 4 vCPUs (Intel Xeon).", "Together these used 56 vCPU-minutes."]}}